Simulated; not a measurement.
{"fragment": "acac", "formula": "C5H7O2", "abbreviations": {"acac": "acetylacetonate, C5H7O2"}, "face": "Rh(100)", "about": "Part of a network of reactions for the thermal atomic layer deposition of Rh on itself. The slab was cut from the crystal at rev-vdW-DF2's lattice (a = 3.811 Å), and is 7.6 Å thick, with its lowest 60% of atoms held. In rev-vdW-DF2 its surface energy is 14% above that of the lowest face that was tried, (111). In rev-vdW-DF2's tests of this slab with Cl, CO and an adatom, a finer k-mesh than the energies' moved an energy of adsorption by up to 0.01 eV (0.6%), a wider cell (where the site was the same) by 0.007 eV (0.4%), and more held layers by 0.02 eV (1.1%), where the percentages are of those energies' mean size.", "method": "Plane-wave PAW DFT. rev-vdW-DF2 made the structures and vibrations, from starts that learned potentials proposed, and r²SCAN+rVV10, optB88-vdW and RPBE are single points on those structures. optB88-vdW is close kin to rev-vdW-DF2, so their agreement shows little, and RPBE has no dispersion, so it binds large fragments too weakly. A star marks what is adsorbed. Each fragment is alone in its cell on a clean face, where a film that grows is crowded and rough. Energies are electronic, with no zero-point energy unless they say so. The slab is Rh80, with its lowest 48 atoms held, in a cell of 1.16 nm² by 25 Å, with a dipole correction. Its k-mesh is 2×2 shifted for structures and 3×3 for energies, which are extrapolated from a Gaussian smearing of 0.2 eV. Each energy had a search for lower electronic states. rev-vdW-DF2's also tested for a magnet, and the other methods have spin only where it found one. Free molecules and solids were relaxed in rev-vdW-DF2 too, in cells and meshes of their own, and each method has one cutoff for them and the slab. Atoms count as bonded within 1.22 times the sum of their covalent radii plus 0.1 Å, and hollows of different stacking aren't told apart. Wavenumbers are with the slab held still, so by the reduced mass the stretch of a bond to one of its atoms is too low, by up to about half where that atom is much the lighter.", "search": "The learned potential PET-MAD relaxed 112 starts, which were made by docking it at random sites. It then tried 96 changes to the lowest. Another learned potential relaxed 144 more starts. DFT relaxed 6 of the proposed structures. Its state came from none of those searches' starts, but from a second search or a saddle's descent.", "known_errors": ["Against 9 binding energies of H, O and small molecules on Ru, Rh and Ir, derived from measurements, the mean absolute error was 0.33 eV (29% of the mean size) in rev-vdW-DF2, 0.49 (43%) in r²SCAN+rVV10, 0.33 (29%) in optB88-vdW and 0.29 (25%) in RPBE. In rev-vdW-DF2, all of them were too strong. RPBE's error is mostly that of NH₃ and two alkanes, which it binds too weakly or not at all. In rev-vdW-DF2, 7 differences between them of over 0.2 eV (0.61 on average) were 25% off, and 100% had the right sign. So rev-vdW-DF2 missed our pass mark (0.2 eV and 25%, with differences under 50% off and 85% right in sign). Trends between faces are barely tested. No measured case had a halogen, a precursor or a large ligand, or was on Mo or a compound.", "A random 75 early fragments were searched again, about three times as hard and from another seed. In rev-vdW-DF2 that found a state over 0.1 eV lower (3% of a mean formation energy) in 6 of them, by at most 0.8 eV. The larger ones among them had had about 50 to 65 starts on PET-MAD, where later ones have 112."], "first_starts_that_became_something_else_on_PET-MAD": {"CH3C(O)CC(CH3)O* + H*": 1}, "formation_energy_eV": {"reaction": "5 CH4(g) + 2 H2O(g) → acac* + 8.5 H2(g)", "rev-vdW-DF2": 3.72, "r²SCAN+rVV10": 4.02, "optB88-vdW": 3.61, "RPBE": 6.23, "range": "2.62 eV, 60% of their mean size (0.41 eV without RPBE)", "signs": "agree"}, "in_rev-vdW-DF2": {"bonded": "C to 1 Rh (×2); O to 1 Rh (×2); C to 2 Rh", "bonds_to_the_slab_Å": {"C5–Rh(s)": [2.17], "O6–Rh(s)": [2.01], "C7–Rh(s)": [2.35, 2.35], "C9–Rh(s)": [2.17], "O14–Rh(s)": [2.01]}, "own_bonds_Å": {"C1–C5": 1.51, "C5–O6": 1.32, "C5–C7": 1.47, "C7–C9": 1.47, "C9–C10": 1.51, "C9–O14": 1.32}, "bader_charge_e": -0.68, "bader_charges_e": {"C1": 0.02, "C5": 0.6, "O6": -0.99, "C7": -0.14, "C9": 0.6, "C10": 0.02, "O14": -0.99}, "work_function_eV": {"clean": 5.37, "with_it": 4.83}, "d_band_centre_of_the_bonded_atoms_when_clean_eV": -1.69, "largest_move_of_a_slab_atom_Å": 0.09, "wavenumbers_cm-1": "78 97 124 135 158 201 210 212 261 307 309 370 414 446 538 584 597 803 845 885 953 969 980 983 1111 1148 1218 1243 1333 1337 1350 1400 1402 1412 1414 2900 2900 2954 2955 3026 3026 3056", "poses_and_their_eV_above_it_on_the_structures_mesh": [["C to 1 Rh (×2); O to 1 Rh (×2); C to 2 Rh", 0.0], ["C to 1 Rh (×3); O to 2 Rh (×2)", 0.05], ["C to 1 Rh (×3); O to 1 Rh; O to 2 Rh", 0.1], ["C to 1 Rh (×3); O to 2 Rh; O to 1 Rh", 0.1], ["C to 2 Rh (×3); O to 2 Rh (×2); H to 1 Rh", 0.15]], "structure_Å": "C1 0.00 0.00 2.97; H2 -1.10 0.06 2.96; H3 0.37 0.12 4.00; H4 0.31 -1.00 2.62; C5 0.64 1.06 2.09; O6 1.96 0.97 1.99; C7 -0.05 2.36 1.98; H8 -1.05 2.36 2.41; C9 0.64 3.66 2.09; C10 0.00 4.72 2.97; H11 0.36 4.60 4.00; H12 -1.10 4.66 2.96; H13 0.31 5.72 2.62; O14 1.96 3.76 1.99; Rh(s) -0.17 0.98 0.09; Rh(s) 2.56 0.98 0.08; Rh(s) -0.17 3.74 0.09; Rh(s) 2.56 3.74 0.08"}, "run_times": ["a search for a fragment's poses with the learned potential PET-MAD (94 atoms): 779 s on 16 vCPUs (AMD EPYC).", "relaxations with a learned potential, and not DFT (94 atoms): 34 s on one shared H100.", "rev-vdW-DF2 relaxation of a slab, 7 runs (80 to 94 atoms): 67 to 234 s each on 16 vCPUs (AMD EPYC, Intel Xeon).", "rev-vdW-DF2 single point on a slab, with a search for lower electronic states, 4 runs (80 to 94 atoms): 36 to 509 s each on 16 vCPUs (AMD EPYC).", "r²SCAN+rVV10 single point on a slab, with a search for lower electronic states, 2 runs (80 to 94 atoms): 157 to 437 s each on 16 vCPUs (AMD EPYC, Intel Xeon).", "optB88-vdW single point on a slab, with a search for lower electronic states, 2 runs (80 to 94 atoms): 129 to 135 s each on 16 vCPUs (Intel Xeon).", "RPBE single point on a slab, with a search for lower electronic states, 2 runs (80 to 94 atoms): 60 to 153 s each on 16 vCPUs (AMD EPYC, Intel Xeon).", "rev-vdW-DF2 force constants of an adsorbate by finite differences in the DFT code, 3 runs (94 atoms): 771 to 977 s each on 16 vCPUs (AMD EPYC, Intel Xeon)."]}